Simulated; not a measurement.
{"formula": "RhIn3", "space_group": "P4_2/mnm", "property": "Raman spectrum", "method": {"name": "harmonic modes at Γ, from force constants by perturbation theory in r²SCAN", "program": "The DFT code, with our own scripts for the modes and their symmetries", "known_error": "In our tests on 8 metals, half of 23 measured Raman lines were met within 2.1%, but three were 13 to 15% off."}, "notes": ["The lines' areas aren't calculated.", "The k-points can move a metal's low modes far: in our tests a denser mesh raised one by half in one metal, and made a large imaginary one real in another."], "caution": "Some of these results are doubtful; see the notes after them.", "values": {"lines_allowed_by_symmetry": 12, "strongest_line_cm-1": null, "strongest_line_percent_of_area": null, "strongest_line_efficiency_1e-9_per_cm_per_sr": null, "total_efficiency_1e-9_per_cm_per_sr": null, "lines": [{"frequency_cm-1": 30, "symmetry": "Eg", "kinetic_energy_and_motion": "In 99%"}, {"frequency_cm-1": 80, "symmetry": "A1g", "kinetic_energy_and_motion": "In 100%"}, {"frequency_cm-1": 82, "symmetry": "Eg", "kinetic_energy_and_motion": "In 74%, Rh 26%"}, {"frequency_cm-1": 85, "symmetry": "B1g", "kinetic_energy_and_motion": "In 96%"}, {"frequency_cm-1": 87, "symmetry": "B2g", "kinetic_energy_and_motion": "In 100%"}, {"frequency_cm-1": 109, "symmetry": "A1g", "kinetic_energy_and_motion": "In 55%, Rh 45%"}, {"frequency_cm-1": 111, "symmetry": "Eg", "kinetic_energy_and_motion": "In 73%, Rh 27%"}, {"frequency_cm-1": 167, "symmetry": "B1g", "kinetic_energy_and_motion": "Rh 96%"}, {"frequency_cm-1": 173, "symmetry": "B2g", "kinetic_energy_and_motion": "Rh 99%"}, {"frequency_cm-1": 180, "symmetry": "Eg", "kinetic_energy_and_motion": "In 54%, Rh 46%"}, {"frequency_cm-1": 189, "symmetry": "B2g", "kinetic_energy_and_motion": "In 99%"}, {"frequency_cm-1": 227, "symmetry": "A1g", "kinetic_energy_and_motion": "Rh 55%, In 45%"}], "optical_modes_by_where_symmetry_allows_them": {"Raman": "3A1g + 2B1g + 3B2g + 4Eg", "infrared": "3A2u + 8Eu", "neither Raman nor infrared": "2A1u + 2A2g + 4B1u + 2B2u"}}, "structure": {"cell": {"a": 7.027, "c": 7.189}, "sites": [["Rh", "4f", 0.1561, 0.1561, 0], ["In", "4c", 0, 0.5, 0], ["In", "8j", 0.3485, 0.3485, 0.2579]], "relaxed_in": "r²SCAN", "starting_structure": "a calculated one from the Materials Project"}, "ground_state": {"method": "r²SCAN", "program": "dft", "energy_above_hull_meV_per_atom": 0, "magnetic_order": "none"}, "notes_on_the_results": {"notes": ["In r²SCAN the crystal has no gap, so any laser would be in resonance.", "A separate calculation of its harmonic spectrum, by frozen waves, found no imaginary mode at its own wavevectors.", "The remaining notes are on the crystal's structure and ground state.", "Learned potentials relaxed some other structures of this formula and put them higher, and DFT didn't calculate them, so one may still be lower."]}, "run_times": {"this_property": ["r²SCAN DFPT Γ-point phonons with their ground state (16 atoms, 250 k-points): 37 min on 16 vCPUs (AMD EPYC)."]}}